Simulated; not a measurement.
{"formula": "Fe3Co2Ir3", "space_group": "Pmmm", "property": "relaxed structure and formation energy", "method": {"name": "r²SCAN", "program": "dft", "known_error": "On magnetic metals in our tests, it missed measured formation enthalpies by 0.08 eV per atom and volumes by 2% on average. Its competing phases and elements may have used any of our builds. Put on one zero, their energies agreed within 0.13 meV per atom in nine of ten, but about one magnetic run in fifty ended in another state."}, "notes": ["A learned potential took the relaxation's first steps, and DFT finished it. No distortion of lower symmetry was looked for, except any that an order of spins or orbitals brings, so the crystal may be unstable against one.", "The values with spin–orbit coupling rest on a further run, with no atom moved and the spins started along c. All the others leave it out.", "The hull is built from a list of measured and predicted phases of these elements, in the same method. Most of those were relaxed by a learned potential and then loosely by DFT, which in a few left the potential's cell as it was.", "In our tests the cohesive energies of 22 transition metals missed by 0.4 eV per atom on average, and a compound carries its elements' errors in proportion.", "The states at the Fermi level are averaged over about 0.1 eV.", "A label such as Fe1 counts that element's sites, in the structure's order.", "The formation energy is relative to ferromagnetic bcc Fe, ferromagnetic fcc Co (lower in r²SCAN than its usual form) and fcc Ir.", "Our list of phases has no other structure of this formula, so none was compared.", "r²SCAN puts the magnetic metals Cr, Fe and Co too low in energy beside many of their compounds, so one that has been made can seem unstable, most of all where that element is among its competing phases. In our tests, the formation energies of CoSb, Co₂P, Zr₂Co, HfCo₂, FeGe, FeSi and Cr₃Si lay about 0.1 to 0.2 eV per atom above measured ones, but those of Pt's alloys with Cr or Fe (CrPt₃, FePt, FePt₃ and Fe₃Pt) lay about as far below.", "The magnetic orders were compared without spin–orbit coupling, which is strong on Ir, and can change which is lowest.", "r²SCAN can give a metal moments that are too large, or that the real one lacks, and can choose the wrong order."], "caution": "Some of these results are doubtful; see the notes after them.", "values": {"formation_energy_eV_per_atom": -0.047, "energy_above_hull_meV_per_atom": 120, "cohesive_energy_eV_per_atom": 5.65, "band_gap_eV": 0.0, "states_at_fermi_level_per_eV_per_atom": 0.59, "unenhanced_sommerfeld_coefficient_mJ_per_K2_per_mol_of_atoms": 1.39, "density_g_per_cm3": 13.71, "volume_Å3_per_atom": 13.05, "magnetic_order": "ferromagnetic", "kind_of_order_is_decided_in_this_method": true, "net_moment_μB_per_formula_unit": 15.84, "formation_energy_with_spin_orbit_eV_per_atom": -0.05, "band_gap_with_spin_orbit_eV": 0.0, "states_at_fermi_level_with_spin_orbit_per_eV_per_atom": 0.6, "dimensions_of_bonding": 3, "is_polar": false, "nearest_neighbours_Å": {"Fe–Ir": 2.5, "Fe–Co": 2.51, "Co–Ir": 2.61}, "neighbours": {"Fe1": "4 Ir at 2.50 Å, 4 Co at 2.54 Å and 4 Fe at 2.91 Å", "Fe2": "8 Ir (4 at 2.62 and 4 at 2.91 Å) and 4 Co at 2.64 Å", "Fe3": "4 Co at 2.51 Å, 4 Ir at 2.53 Å and 4 Fe at 2.91 Å", "Co": "6 Fe (2 at 2.51, 2 at 2.54 and 2 at 2.64 Å), 6 Ir (2 at 2.61 and 4 at 2.91 Å) and 1 Co at 2.92 Å", "Ir1": "4 Co at 2.61 Å, 4 Ir at 2.65 Å and 4 Fe at 2.91 Å", "Ir2": "6 Fe (2 at 2.50, 2 at 2.53 and 2 at 2.62 Å), 3 Ir (2 at 2.65 and 1 at 2.89 Å) and 4 Co at 2.91 Å"}, "lowest_mixture_of_other_formulas": [{"formula": "FeCo", "space_group": "Pm-3m", "share_of_atoms": 0.5, "formation_energy_eV_per_atom": -0.219, "structure_is_from": "the Materials Project"}, {"formula": "FeIr7", "space_group": "Fm-3m", "share_of_atoms": 0.333, "formation_energy_eV_per_atom": -0.071, "structure_is_from": "Alexandria"}, {"formula": "FeIr", "space_group": "Pm-3m", "share_of_atoms": 0.167, "formation_energy_eV_per_atom": -0.2, "structure_is_by_analogy": true}], "energy_above_that_mixture_meV_per_atom": 120}, "structure": {"cell": {"a": 4.074, "b": 4.148, "c": 6.178}, "sites": [["Fe", "1a", 0, 0, 0], ["Fe", "1c", 0, 0, 0.5], ["Fe", "1f", 0.5, 0.5, 0], ["Co", "2r", 0, 0.5, 0.2361], ["Ir", "1h", 0.5, 0.5, 0.5], ["Ir", "2s", 0.5, 0, 0.2341]], "relaxed_in": "r²SCAN", "before_relaxation": {"source": "a calculated one from the Alexandria database", "space_group": "Pmmm", "cell": {"a": 3.632, "b": 3.719, "c": 7.409}, "sites": [["Fe", "1a", 0, 0, 0], ["Fe", "1c", 0, 0, 0.5], ["Fe", "1f", 0.5, 0.5, 0], ["Co", "2r", 0, 0.5, 0.249], ["Ir", "1h", 0.5, 0.5, 0.5], ["Ir", "2s", 0.5, 0, 0.2428]]}}, "notes_on_the_results": {"notes": ["The crystal's relaxation moved far from the starting structure."]}, "run_times": {"relaxation_and_ground_state": ["The learned potential PET-OMat, first guess at the structure, which DFT may not use (8 atoms): 10 s on 4 vCPUs (AMD EPYC).", "r²SCAN single point, 20 runs (8 atoms): from 12 s (320 k-points, light settings) to 61 s (320 k-points, spin-polarised, light settings) on 4 vCPUs (Intel Xeon), summing to 11 min.", "r²SCAN single point, 21 runs (spin-polarised): from 12 s (16 atoms, 160 k-points, light settings) to 95 s (16 atoms, 189 k-points, light settings) on 16 vCPUs, summing to 12 min.", "r²SCAN relaxation, 7 runs (spin-polarised): from 17 s (8 atoms, 392 k-points, 6 steps) to 2.4 min (16 atoms, 440 k-points, 5 steps) on 16 vCPUs (Intel Xeon), summing to 8.4 min.", "r²SCAN relaxation, 2 runs (16 atoms, spin-polarised): 24 min (192 k-points, 9 steps) and 24 min (196 k-points, 8 steps) on 16 vCPUs (Intel Xeon).", "r²SCAN relaxation (16 atoms, 440 k-points, spin-polarised, 4 steps): 3.9 min on 32 vCPUs (AMD EPYC).", "r²SCAN single point, 3 runs (16 atoms, spin-polarised): from 6.2 min (440 k-points) to 10 min (462 k-points) on 16 vCPUs (Intel Xeon), summing to 24 min.", "r²SCAN single point (16 atoms, 462 k-points, spin-polarised): 9.4 min on 32 vCPUs (Intel Xeon).", "r²SCAN single point with band energies (8 atoms, 880 k-points, bands at 330 k-points, spin-polarised): 25 s on 16 vCPUs (Intel Xeon).", "r²SCAN single point with density of states (8 atoms, 245 k-points, 1,960-point k-mesh for the density of states, spin-polarised): 16 s on 16 vCPUs (Intel Xeon).", "r²SCAN+SOC single point with density of states (8 atoms, 245 k-points, 1,960-point k-mesh for the density of states): 1.7 min on 16 vCPUs (Intel Xeon).", "Together these used 33 vCPU-hours."]}}